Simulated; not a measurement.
{"formula": "PbPdF5", "space_group": "C2/c", "property": "refractive index and optical absorption", "method": {"name": "r²SCAN by independent particles, moved to HSE06's gap, without excitons, local fields, phonons or spin–orbit coupling", "program": "dft", "known_error": "We have no test on magnets, and in our tests on 54 other crystals with direct gaps over 1.2 eV, it missed the refractive index measured below the gap by 3% on average."}, "notes": ["Spin–orbit coupling, which is left out, may change the gap and this spectrum.", "The onsets share the error of HSE06's gap. In our one test on a magnet of a 4d or 5d metal HSE06's gap was about 2 eV wider than the measured one, and in 44 magnetic insulators of 3d metals it missed by 0.7 eV on average.", "Coordinates of k are in the reciprocal axes of the conventional cell.", "The remaining notes are on the crystal's structure and ground state.", "r²SCAN can choose the wrong magnetic order, or give one to a crystal that really has none."], "caution": "Some of these results are doubtful; see the notes after them.", "values": {"refractive_index_at_long_wavelengths": 2.01, "electronic_permittivity": 4.1, "refractive_index_at_589_nm": 2.18, "refractive_index_at_589_nm_by_polarisation": {"along b": 1.87, "nearly perpendicular to the bc plane": 1.89, "at 3° from c": 2.78}, "birefringence_at_long_wavelengths": 0.537, "birefringence_at_589_nm": 0.919, "abbe_number": 5.6, "onset_of_direct_absorption_at_1_per_μm_eV": 3.09, "onset_above_band_gap_eV": 0.05, "onset_of_direct_absorption_at_10_per_μm_eV": 3.09, "direct_absorption_at_589_nm_per_μm": 0, "efficiency_of_an_ideal_solar_cell_0.5_μm_thick_by_direct_absorption_percent": 3.5}, "structure": {"cell": {"a": 8.591, "b": 5.899, "c": 8.674, "beta": 111.57}, "sites": [["Pb", "4e", 0, 0.483, 0.25], ["Pd", "4a", 0, 0, 0], ["F", "4e", 0, 0.0625, 0.25], ["F", "8f", 0.1, 0.3039, 1.0328], ["F", "8f", 0.21, 0.1501, 0.624]], "relaxed_in": "r²SCAN", "starting_structure": "a calculated one from the Alexandria database"}, "ground_state": {"method": "r²SCAN", "program": "dft", "energy_above_hull_meV_per_atom": 15, "magnetic_order": "antiferromagnetic"}, "notes_on_the_results": {"notes": ["Every transition is moved up by 1.74 eV, which makes the least direct gap 3.09 eV, as in HSE06. The band gap in HSE06 is 3.04 eV, and without phonons nothing is absorbed between the two.", "The transition across r²SCAN's least direct gap, at the zone-boundary point k = (0.5, 0.5, −0.5), is weak: its Kane energy 2|p|²/m is 0.75 eV, as a mean over polarisations. No transition at that point up to 3.0 eV higher has a mean Kane energy of 1 eV. But absorption is strong just above that gap, so the transition across the least direct gap doesn't describe the edge.", "Some polarisation reaches 1 per μm at 3.09 eV, and at 3.75 eV all of them do, a spread of 0.66 eV. The first polarisation lies along c and the last perpendicular to the bc plane, 89° apart.", "Up to 10 eV, the mean ε₂, smoothed by 0.1 eV, has peaks of 12 at 3.2 eV and 4.7 at 7.8 eV.", "The mean indices, the absorption, its onsets and the efficiency are from n and k averaged over the three principal polarisations, whose permittivities are the eigenvalues of the complex tensor. The electronic permittivity is the mean of those eigenvalues in the static limit, and so needn't be the mean index squared.", "Sunlight (AM1.5G) offers 1.6 mA/cm² above the band gap of 3.04 eV, of which a film 500 nm thick on a mirror, with no reflection at its front, absorbs 1.4. With only the radiative loss of a perfect absorber with that gap, a film's efficiency would be 3.5%. That is as uncertain as the absorption near the edge.", "The shift exceeds the gap that it corrects, so the strength of the absorption near the edge is uncertain. Where that absorption is strong, the index is uncertain too, even at long wavelengths. In a magnet one shift for all transitions is crude, and those within an ion's own shell, which colour many such crystals, are missing. With Pb, spin–orbit coupling could lower the edge by anything from almost nothing to about 1.2 eV, and no value from this spectrum is corrected for that. If p, d or f levels of Pb form a band edge, spin–orbit coupling mixes them, which can brighten a weak or forbidden transition, though not one that parity forbids, and can shrink the spread between polarisations.", "The remaining notes are on the crystal's structure and ground state.", "The crystal's relaxation moved far from the starting structure.", "Without a U, the gap in r²SCAN of a compound with moments on an open d shell can be several times too narrow."]}, "run_times": {"this_property": ["HSE06 single point with band energies (14 atoms, 48 k-points, bands at 4 k-points, spin-polarised): 59 s on 16 vCPUs (Intel Xeon).", "r²SCAN single point with independent-particle optics (14 atoms, 192 k-points, 121 bands, k·p interpolation between the k-points, spin-polarised): 92 s on 16 vCPUs (Intel Xeon).", "r²SCAN single point with independent-particle optics (14 atoms, 192 k-points, 1 k-point for the optics, 29 empty bands, spin-polarised): 55 s on 16 vCPUs (Intel Xeon).", "Together these used 55 vCPU-minutes."]}}